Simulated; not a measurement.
{"formula": "PbSnTe2", "space_group": "R-3m", "property": "electric field gradients and quadrupole couplings", "method": {"name": "r²SCAN+rVV10", "program": "dft", "known_error": "In our tests on 74 crystals, 83 quadrupole couplings of various elements lay typically 10% from the measured ones, and within 25% four times in five, though small ones can be far off."}, "notes": ["The gradients are for atoms at rest. Vzz is the tensor's principal value of largest size.", "Spin–orbit coupling is left out, which can move the gradients at and beside Pb, Sn and Te. In our tests it moved some heavy elements' by next to nothing, and Bi's in Bi₂Se₃ by over half.", "We haven't compared a gradient at Pb with measurement, so the known error doesn't cover it.", "The remaining notes are on the crystal's structure and ground state.", "Without spin–orbit coupling, the gap in r²SCAN+rVV10 of a compound of Pb, Bi or Po can be far wider than the real one, as it is in PbTe and Bi₂Te₃.", "With spin–orbit coupling a gap in r²SCAN+rVV10 is usually too narrow, so it needn't be nearer the real one than the gap without."], "values": {"sites": {"Pb": {"Vzz_1e21_V_per_m2": -0.9, "asymmetry": 0.0, "Vzz_axis": "along c"}, "Sn": {"Vzz_1e21_V_per_m2": 0.34, "asymmetry": 0.0}, "Te": {"Vzz_1e21_V_per_m2": -0.22, "asymmetry": 0.0}}}, "structure": {"cell": {"a": 4.534, "c": 22.218}, "sites": [["Pb", "3a", 0, 0, 0], ["Sn", "3b", 0, 0, 0.5], ["Te", "6c", 0, 0, 0.2473]], "relaxed_in": "r²SCAN+rVV10", "starting_structure": "a calculated one from the Materials Project"}, "ground_state": {"method": "r²SCAN+rVV10", "program": "dft", "energy_above_hull_meV_per_atom": 5, "magnetic_order": "none"}, "notes_on_the_results": {"notes": ["By Löwdin's projections, Pb's p orbital along the axis of Vzz holds 0.61 electrons, and the two across it 0.61 each on average. These counts move charge from anions to cations, so they compare only between sites with like neighbours, and to about 0.03 electron. In our tests an imbalance of under 0.2 electron followed the gradient poorly."]}, "run_times": {"this_property": ["r²SCAN+rVV10 single point with electric field gradients (4 atoms, 256 k-points): 13 s on 4 vCPUs (Intel Xeon).", "r²SCAN+rVV10 single point (4 atoms, 256 k-points): 6 s on 4 vCPUs (AMD EPYC).", "Together these used 76 vCPU-seconds."]}}